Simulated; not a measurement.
{"formula": "Cu2ZnGeS4", "space_group": "I-42m", "property": "shifts of the vibrations at Γ with pressure", "method": {"name": "harmonic modes at Γ, from force constants by perturbation theory in r²SCAN, in cells with 2% less and more volume, with the shape and atoms relaxed", "program": "The DFT code, with our own scripts for the modes and their slopes", "known_error": "In our tests on 14 insulators without moments, half of 62 measured slopes, all under 10 cm⁻¹ per GPa, were met within 0.4, and nine in ten within 1.1."}, "notes": ["A Grüneisen parameter is −d ln ν/d ln V, and a slope is that times the frequency over the bulk modulus, both at zero pressure and 0 K.", "In our tests, two codes' Grüneisen parameters differed by up to 0.15 for lines above 170 cm⁻¹, and mostly by up to 0.4 for those from 90 to 150, and none under 90 was compared. For a line near 90 cm⁻¹ that pressure softens fast, they were −5.9 and −4.4.", "Polar modes are taken at their transverse frequencies.", "The remaining notes are on the crystal's structure and ground state.", "r²SCAN puts Cu's and Ag's filled d levels too high, so such a compound's gap is typically 0.6 to 1.1 eV too narrow, and can close."], "structure": {"cell": {"a": 5.28, "c": 10.627}, "sites": [["Cu", "4d", 0, 0.5, 0.25], ["Zn", "2a", 0, 0, 0], ["Ge", "2b", 0, 0, 0.5], ["S", "8i", 0.2422, 0.2422, 0.3731]], "relaxed_in": "r²SCAN", "starting_structure": "a calculated one from the Materials Project"}, "values": {"highest_mode_slope_cm-1_per_GPa": 6.5, "highest_mode_gruneisen_parameter": 1.46, "least_gruneisen_parameter_of_modes_from_50_cm-1": -0.5, "modes": [{"frequency_cm-1": 83, "symmetry": "E", "allowed_in": "Raman and infrared", "gruneisen_parameter": -0.5, "slope_cm-1_per_GPa": -0.5, "kinetic_energy_and_motion": "Cu 44%, Zn 33%, S 16%"}, {"frequency_cm-1": 92, "symmetry": "B1", "allowed_in": "Raman", "gruneisen_parameter": 0.9, "slope_cm-1_per_GPa": 1.0, "kinetic_energy_and_motion": "Cu 90%"}, {"frequency_cm-1": 112, "symmetry": "B2", "allowed_in": "Raman and infrared", "gruneisen_parameter": 0.4, "slope_cm-1_per_GPa": 0.5, "kinetic_energy_and_motion": "Zn 60%, Ge 27%"}, {"frequency_cm-1": 112, "symmetry": "E", "allowed_in": "Raman and infrared", "gruneisen_parameter": 1.1, "slope_cm-1_per_GPa": 1.5, "kinetic_energy_and_motion": "Cu 75%"}, {"frequency_cm-1": 170, "symmetry": "B2", "allowed_in": "Raman and infrared", "gruneisen_parameter": 2.24, "slope_cm-1_per_GPa": 4.6, "kinetic_energy_and_motion": "Cu 65%, Ge 18%; stretches Cu–S"}, {"frequency_cm-1": 177, "symmetry": "E", "allowed_in": "Raman and infrared", "gruneisen_parameter": 1.54, "slope_cm-1_per_GPa": 3.3, "kinetic_energy_and_motion": "Zn 36%, Ge 27%, Cu 25%"}, {"frequency_cm-1": 256, "symmetry": "E", "allowed_in": "Raman and infrared", "gruneisen_parameter": 2.14, "slope_cm-1_per_GPa": 6.6, "kinetic_energy_and_motion": "S 73%, Cu 19%; stretches Cu–S"}, {"frequency_cm-1": 291, "symmetry": "E", "allowed_in": "Raman and infrared", "gruneisen_parameter": 2.0, "slope_cm-1_per_GPa": 7.0, "kinetic_energy_and_motion": "S 84%"}, {"frequency_cm-1": 294, "symmetry": "A2", "allowed_in": "neither Raman nor infrared", "gruneisen_parameter": 1.68, "slope_cm-1_per_GPa": 5.9, "kinetic_energy_and_motion": "S 100%; stretches Cu–S"}, {"frequency_cm-1": 309, "symmetry": "A1", "allowed_in": "Raman", "gruneisen_parameter": 1.36, "slope_cm-1_per_GPa": 5.0, "kinetic_energy_and_motion": "S 100%"}, {"frequency_cm-1": 309, "symmetry": "B2", "allowed_in": "Raman and infrared", "gruneisen_parameter": 1.42, "slope_cm-1_per_GPa": 5.2, "kinetic_energy_and_motion": "S 70%, Zn 19%"}, {"frequency_cm-1": 324, "symmetry": "B1", "allowed_in": "Raman", "gruneisen_parameter": 1.72, "slope_cm-1_per_GPa": 6.7, "kinetic_energy_and_motion": "S 90%; stretches Cu–S"}, {"frequency_cm-1": 336, "symmetry": "A1", "allowed_in": "Raman", "gruneisen_parameter": 1.52, "slope_cm-1_per_GPa": 6.1, "kinetic_energy_and_motion": "S 100%; stretches Ge–S"}, {"frequency_cm-1": 356, "symmetry": "E", "allowed_in": "Raman and infrared", "gruneisen_parameter": 1.52, "slope_cm-1_per_GPa": 6.5, "kinetic_energy_and_motion": "S 74%, Ge 26%; stretches Ge–S"}, {"frequency_cm-1": 372, "symmetry": "B2", "allowed_in": "Raman and infrared", "gruneisen_parameter": 1.46, "slope_cm-1_per_GPa": 6.5, "kinetic_energy_and_motion": "S 73%, Ge 27%; stretches Ge–S"}], "bulk_modulus_GPa": 83, "percent_change_of_axes_for_1_percent_of_volume": {"a": 0.33, "c": 0.34}}, "ground_state": {"method": "r²SCAN", "program": "dft", "energy_above_hull_meV_per_atom": 0, "magnetic_order": "none"}, "notes_on_the_results": {"notes": ["A separate calculation of its harmonic spectrum, by frozen waves, found no imaginary mode at its own wavevectors."]}, "run_times": {"this_property": ["r²SCAN relaxation in a fixed cell, 5 runs (8 atoms, 245 k-points): from 9 s (1 step) to 18 s (3 steps) on 4 vCPUs (AMD EPYC), summing to 66 s.", "r²SCAN DFPT Γ-point phonons with their ground state, 3 runs (8 atoms, 245 k-points): 20 to 26 s each on 16 vCPUs (AMD EPYC), summing to 66 s.", "Together these used 22 vCPU-minutes."]}}